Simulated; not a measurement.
{"formula": "Pd15P2", "space_group": "R-3", "property": "phonon-limited electrical resistivity", "method": {"name": "Harmonic phonons and their coupling to the electrons by linear response in r²SCAN, without spin–orbit coupling, and then the Boltzmann equation, whose result our own script scales to the converged plasma energy", "program": "dft", "known_error": "In our tests it gave 0.35 to 1.6 times the measured resistivities of 37 compounds, and typically 0.85 times."}, "notes": ["The mesh of phonons stands for a supercell 12 Å wide. The electrons' smearing of 0.4 eV, with which the phonons were calculated, can hide a weak charge-density wave. For the sums over the Fermi surface, the phonons and their coupling were interpolated onto a much denser mesh.", "The resistivity that is given without an axis is the inverse of the conductivity's mean over directions, the mean free path is a mean too, and the plasma energy a root mean square.", "In our tests on 20 superconductors, λ in r²SCAN was typically 1.5 times the value inferred from experiment."], "caution": "Some of these results are doubtful; see the notes after them.", "structure": {"cell": {"a": 7.161, "c": 17.172}, "sites": [["Pd", "3a", 0, 0, 0], ["Pd", "6c", 0, 0, 0.4208], ["Pd", "18f", 0.0219, 0.2583, 0.7043], ["Pd", "18f", 0.0524, 0.7882, 0.1308], ["P", "6c", 0, 0, 0.2154]], "relaxed_in": "r²SCAN", "starting_structure": "a measured one from the Crystallography Open Database"}, "values": {"resistivity_300K_microohm_cm": 19, "resistivity_by_axis_300K_microohm_cm": {"a": 19, "c": 20}, "resistivity_rise_300K_percent_per_K": 0.35, "resistivity_77K_microohm_cm": 3.7, "resistivity_of_8nm_wire_along_best_of_three_axes_300K_microohm_cm": 47, "current_weighted_mean_free_path_300K_nm": 13, "drude_lifetime_300K_fs": 28, "electronic_thermal_conductivity_by_wiedemann_franz_300K_W_per_m_K": 38, "plasma_energy_eV": 3.0, "plasma_energy_by_axis_eV": {"a": 3.1, "c": 2.9}, "root_mean_square_fermi_speed_1e6_m_per_s": 0.4, "states_of_both_spins_at_fermi_level_per_eV_per_atom": 0.33, "electron_phonon_coupling_lambda": 0.15, "transport_electron_phonon_coupling": 0.15, "phonon_energy_below_which_half_of_the_transport_coupling_lies_meV": 11, "phonon_energy_below_which_half_of_the_resistivity_at_77K_lies_meV": 9.2}, "ground_state": {"method": "r²SCAN", "program": "dft", "energy_above_hull_meV_per_atom": 3, "magnetic_order": "none"}, "notes_on_the_results": {"notes": ["The density of states is averaged over much less than 0.1 eV, and a mean over that range differs from it.", "In μΩ cm, the resistivity is 1207 times the transport coupling, λ_tr, over the square of the plasma energy in eV, times 0.97 for how fully 300 K excites the phonons, and times 1.01 for the rest: the current favours the states that scatter least, and the bands change within kT of the Fermi level. The rise with temperature and the value at 77 K are by Ziman's formula, which at 77 K lay 10 to 80% above the full Boltzmann equation in our tests.", "The wire is a square one along a, the best of three directions at right angles, whose walls scatter every electron diffusely. Wires in other directions may differ: in our two tests on cubic metals, they gave up to 7% more in NiAl, and about twice as much in ReO₃.", "The mean free path isn't scaled to the converged plasma energy, and its convergence with the mesh for the Fermi surface wasn't checked. With an eighth of the points on the mesh for the Fermi surface, the resistivity comes out 2% lower, and changes by up to 2% along single directions, and the wire's differs by 1%. The full mesh's density of states is within 3% of the converged one. The phonons' own mesh wasn't refined. The phonons were calculated directly at none of the wavevectors that would double the primitive cell, so an instability there could be missed."]}, "run_times": {"this_property": ["r²SCAN single point, 2 runs (17 atoms): 6 s (50 k-points) and 17 s (7×7×7 k-mesh) on 4 vCPUs (AMD EPYC 9R45).", "r²SCAN relaxation (17 atoms, 162 k-points, 2 steps): 3 s on one H100 GPU.", "r²SCAN DFPT electron–phonon coupling with its ground state, Boltzmann resistivity and Eliashberg equations (17 atoms, 243 k-points, 9-point q-mesh, 4,608-point fine k- and q-mesh): 4.6 h on 60 vCPUs (Intel Xeon).", "Together these used 278 vCPU-hours and 3 s of an H100."]}}